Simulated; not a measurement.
{"formula": "Nb2MoGa2", "space_group": "P4/mbm", "property": "Bader charges", "method": {"name": "r²SCAN, with Bader's analysis of the density", "program": "our DFT code", "known_error": "In our tests on over 100 crystals, our DFT code's and VASP's mean charges of an element differed by 0.01 e in the median, and by about 0.3 e at most, in perchlorates, where our DFT code's match a calculation with all the electrons."}, "notes": ["A Bader charge is not an oxidation state: in a salt it's usually smaller, and in an alloy it also counts how the atoms share the space.", "Our own script averages the atoms' charges, and gives any maximum of the density on a bond between two like atoms of a non-metal or metalloid to those atoms.", "Electrons between the atoms, as in an electride, count as an atom's unless the density has a maximum there."], "structure": {"cell": {"a": 6.763, "c": 3.531}, "sites": [["Nb", "4g", 0.1746, 0.6746, 0], ["Mo", "2b", 0, 0, 0.5], ["Ga", "4h", 0.372, 0.872, 0.5]], "relaxed_in": "r²SCAN", "starting_structure": "a calculated one from the Alexandria database"}, "values": {"mean_charges_e": {"Nb": 0.92, "Mo": -0.09, "Ga": -0.88}, "mean_basin_volumes_Å3": {"Nb": 15.2, "Mo": 18.8, "Ga": 15.8}}, "ground_state": {"method": "r²SCAN", "program": "our DFT code", "energy_above_hull_meV_per_atom": 32, "magnetic_order": "none"}, "run_times": {"this_property": ["Our DFT code, r²SCAN single point with Bader charges (10 atoms, 576 k-points): 30 s on 4 vCPUs (AMD EPYC)."]}}